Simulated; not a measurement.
{"material": "amorphous SiO₂/largely crystalline HfO₂ with an oxide layer of 50% Nd and 50% W", "family": "dipole layers between amorphous silica and largely crystalline hafnia", "design": {"dopant": "W", "codopant": "Nd", "share": 50}, "added_cations_1e14_per_cm2": {"Nd": 3.63, "W": 3.63}, "method": "Learned potentials made this structure. NEP89 quenched the two films, and PET-MAD relaxed them, and then, with every mass set to 25 u, melted the middle of the stack at 5000 K, held it at 3200 K for 4.5 ps, cooled it to 1400 K in 9 ps and then to 100 K, and relaxed it. r²SCAN in our DFT code at 500 eV (PAW, Γ point, dipole correction) then relaxed it for up to 12 steps, towards 0.12 eV/Å. Atoms tagged 0 stayed where the potentials put them, and those tagged 2 moved as one body. The undoped stacks' and crystalline oxides' values were calculated beforehand in our DFT code, with the same PAW files. A threshold shift is the vacuum step of a blank, which is the same stack with a layer of HfO₂, less this stack's. The learned potential is poor for open 4f shells, so it melted La in place of Nd, and only the DFT relaxation tells the two apart. There Nd is trivalent, with its 4f electrons held in the core, so their levels are left out of the gap.", "check_against_measurements": "This method missed its check: for six elements, differences between mean shifts were 0.32 V off, where 0.25 was allowed and predicting no change gives 0.44. That supports a large change's direction, and not its size. The other quantities are unchecked. No measured shift was compared for Nd. No measured shift was compared for W.", "limits": "There is no silicon channel, gate metal or fixed charge, and the layer was put at the interface by hand. The potentials have no explicit long-range electrostatics. PET-MAD's energies favour large dipoles more than r²SCAN's do, so it probably exaggerates differences between layers. The slab's free faces can set its gap. The melt's height is fixed by an assumed volume for each oxide, which the added thickness mostly repeats.", "note": "This is one small glass. Its step scatters from glass to glass by 0.6 to 1.2 V, depending on the layer, so only the mean of many is a prediction. A state's shares are as our DFT code divides it among the atoms, and another division would give other shares.", "caution": "Some of these results are doubtful; see the notes after them.", "zero_of_the_shifts": "The blank only adds HfO₂ to HfO₂, which should shift nothing, yet its vacuum step lies 0.26 ± 0.05 V from that of the stack with no layer, for an unknown cause. So the zero of these shifts is unsure by about that much, and those from the blank were mostly more negative than the measured ones.", "threshold_shift_of_all_cells_V": {"mean": -0.322, "standard_error": 0.081, "cells": 128, "mean_from_the_stack_with_no_layer": -0.058}, "r2SCAN": {"vacuum_step_hafnia_less_silica_eV": -2.733, "slab_gap_eV": 2.989, "highest_filled_state_shares": {"O": 0.96, "Si": 0.03, "Hf": 0.0, "W": 0.01, "Nd": 0.01}, "lowest_empty_state_shares": {"O": 0.41, "Si": 0.0, "Hf": 0.06, "W": 0.51, "Nd": 0.02}, "threshold_shift_V": 1.562, "largest_force_left_eV_per_angstrom": 0.113, "dopants": {"Nd": {"effective_coordination_number": 6.01, "oxygen_bond_angstrom": 2.393, "share_of_its_oxygens_on_Si": 0.17, "share_of_its_oxygens_on_Hf": 0.52}, "W": {"effective_coordination_number": 4.26, "oxygen_bond_angstrom": 1.821, "share_of_its_oxygens_on_Si": 0.17, "share_of_its_oxygens_on_Hf": 0.33}}, "Si_O_Si_bridges": 44, "oxygens_on_one_Si": 8, "O_O_bonds": 0}, "structure_from_the_learned_potentials": {"cell_angstrom": [10.5, 10.5, 30.0], "elements": "O O O O O Si Si O O O O O O O Si O O Si O O O Si Si Si Si O O Si O O O Si O Si O O O O O O O Si O O O Si O Si O O Si Si O O Si O Si O O Si Si O O O Si O Si O O Si O Si Hf Hf Hf Hf Hf O O O O Hf O O Hf O Hf Hf Hf O O O O Hf O Hf O O O O O O O O O O O O O O O Hf Hf O Hf O Hf O O O Hf O Hf O O O O Hf O Hf O Hf Hf Hf O O O O O O O O O Hf O O W O O O O W O O Nd Nd O O O W O O Nd O W Nd O O O O", "tags": "11101111001111100001111010001011000001101101100001000001001011000110000121212121212221212211122211122221221121121221221211112211111121221221221111111111111111111111111111", "positions_angstrom": [[4.847, 0.889, 12.858], [2.48, 10.014, 10.508], [2.428, 4.589, 9.879], [6.349, 4.383, 5.72], [6.988, 9.043, 9.162], [3.234, 6.936, 12.3], [2.178, 4.142, 11.406], [4.536, 7.174, 11.352], [3.03, 7.819, 6.073], [0.044, 4.913, 8.451], [10.33, 0.396, 9.805], [6.354, 5.451, 11.856], [8.265, 10.278, 11.326], [7.316, 4.919, 14.272], [1.857, 9.416, 11.872], [4.617, 9.996, 6.241], [5.6, 1.878, 5.727], [1.66, 4.864, 8.507], [2.139, 3.711, 7.475], [2.764, 5.35, 12.341], [7.18, 7.888, 11.47], [7.23, 4.416, 12.732], [2.622, 9.891, 8.918], [7.954, 4.515, 5.985], [6.075, 6.775, 10.998], [3.749, 8.804, 8.422], [10.024, 2.492, 7.406], [2.183, 3.877, 5.854], [2.143, 2.48, 17.473], [4.959, 3.397, 7.8], [0.312, 9.878, 12.117], [9.669, 3.346, 11.392], [3.728, 3.622, 5.424], [8.817, 10.15, 6.121], [9.662, 0.844, 5.389], [1.021, 2.878, 5.259], [1.15, 9.013, 8.419], [8.752, 4.354, 12.228], [6.321, 6.574, 9.39], [2.187, 6.271, 7.912], [0.601, 4.035, 11.557], [7.122, 5.129, 15.866], [5.723, 0.973, 8.199], [9.393, 8.471, 9.857], [3.182, 0.954, 8.526], [6.803, 7.678, 8.272], [1.872, 5.429, 5.445], [10.202, 9.527, 8.903], [5.679, 7.827, 7.103], [2.735, 9.858, 13.109], [5.149, 3.364, 6.172], [10.038, 2.383, 5.778], [9.385, 9.998, 7.622], [8.171, 4.303, 7.6], [5.798, 0.552, 6.617], [4.861, 2.334, 10.267], [9.48, 3.697, 8.348], [8.848, 3.365, 5.238], [9.741, 1.844, 11.991], [4.233, 8.568, 6.908], [7.935, 8.934, 10.49], [9.168, 3.221, 9.851], [7.244, 10.468, 6.238], [8.555, 5.945, 5.468], [9.135, 7.288, 6.187], [2.902, 2.782, 11.809], [4.565, 1.974, 8.728], [8.223, 7.359, 7.546], [0.26, 7.228, 6.365], [1.817, 6.752, 6.401], [8.934, 8.699, 5.386], [9.791, 0.373, 11.344], [0.975, 1.284, 24.325], [2.536, 3.265, 19.298], [3.57, 3.034, 23.24], [2.694, 9.757, 19.268], [8.818, 6.534, 23.217], [4.256, 0.168, 18.291], [2.453, 4.783, 22.945], [6.295, 2.734, 20.73], [7.698, 4.785, 22.932], [0.472, 1.22, 20.78], [4.94, 3.038, 24.714], [7.383, 10.029, 24.75], [6.235, 1.283, 24.336], [6.374, 0.047, 20.181], [3.571, 6.536, 23.238], [5.212, 4.557, 20.668], [8.816, 10.034, 23.216], [2.127, 3.032, 24.762], [9.091, 4.61, 18.921], [9.139, 9.8, 16.846], [3.075, 6.518, 17.131], [6.235, 4.784, 24.334], [10.185, 3.034, 24.692], [0.979, 4.782, 24.327], [7.498, 1.629, 18.414], [9.418, 8.033, 18.768], [1.28, 4.861, 19.008], [4.98, 1.29, 22.755], [4.98, 8.284, 22.754], [7.384, 6.534, 24.748], [2.126, 6.535, 24.754], [3.878, 9.961, 21.038], [7.699, 8.284, 22.93], [10.227, 1.288, 22.736], [3.926, 6.408, 21.094], [9.009, 3.036, 21.178], [10.228, 8.288, 22.737], [1.106, 6.509, 20.872], [5.816, 1.258, 16.242], [6.236, 8.282, 24.332], [8.822, 2.94, 17.762], [7.383, 3.035, 24.75], [0.979, 8.285, 24.325], [3.894, 4.851, 19.14], [3.568, 10.037, 23.237], [4.939, 10.037, 24.709], [8.051, 6.173, 16.743], [2.124, 10.035, 24.758], [4.923, 7.214, 17.238], [3.757, 3.072, 21.132], [4.734, 1.284, 20.443], [9.005, 6.56, 20.92], [10.186, 6.535, 24.692], [4.939, 6.536, 24.714], [2.395, 1.242, 19.859], [10.461, 8.118, 20.628], [6.543, 5.806, 19.881], [2.617, 6.428, 19.35], [3.952, 8.065, 19.02], [10.366, 4.732, 20.593], [8.816, 3.035, 23.217], [7.916, 1.426, 20.383], [2.452, 1.287, 22.942], [10.227, 4.783, 22.739], [4.339, 3.501, 16.393], [2.454, 8.288, 22.944], [4.978, 4.789, 22.754], [1.128, 9.786, 20.721], [10.183, 10.04, 24.691], [7.699, 1.284, 22.939], [9.031, 10.257, 21.083], [8.084, 6.425, 18.734], [10.143, 2.4, 16.428], [9.826, 1.616, 19.235], [4.334, 1.858, 16.974], [7.438, 3.723, 16.604], [5.619, 5.762, 16.034], [4.539, 2.5, 18.768], [6.622, 2.961, 12.35], [0.071, 8.918, 17.403], [6.611, 7.884, 18.369], [0.852, 0.434, 14.96], [6.78, 10.073, 17.431], [5.693, 8.224, 20.613], [1.641, 3.206, 14.677], [1.125, 3.166, 20.859], [3.502, 7.171, 13.884], [1.298, 1.902, 15.796], [4.523, 3.567, 13.636], [0.625, 7.987, 16.058], [2.831, 9.188, 15.116], [3.156, 1.031, 15.788], [4.78, 2.455, 12.222], [3.342, 5.024, 14.94], [5.009, 8.804, 16.2], [1.965, 7.78, 11.752], [1.338, 10.22, 17.6], [1.334, 8.099, 18.878]]}, "structure_after_r2SCAN": {"cell_angstrom": [10.5, 10.5, 30.0], "elements": "O O O O O Si Si O O O O O O O Si O O Si O O O Si Si Si Si O O Si O O O Si O Si O O O O O O O Si O O O Si O Si O O Si Si O O Si O Si O O Si Si O O O Si O Si O O Si O Si Hf Hf Hf Hf Hf O O O O Hf O O Hf O Hf Hf Hf O O O O Hf O Hf O O O O O O O O O O O O O O O Hf Hf O Hf O Hf O O O Hf O Hf O O O O Hf O Hf O Hf Hf Hf O O O O O O O O O Hf O O W O O O O W O O Nd Nd O O O W O O Nd O W Nd O O O O", "tags": "11101111001111100001111010001011000001101101100001000001001011000110000121212121212221212211122211122221221121121221221211112211111121221221221111111111111111111111111111", "positions_angstrom": [[4.824, 0.771, 12.737], [2.514, 9.944, 10.527], [2.432, 4.565, 9.874], [6.349, 4.383, 5.72], [6.994, 9.024, 9.187], [3.211, 6.818, 12.357], [2.166, 4.052, 11.372], [4.562, 7.078, 11.486], [3.03, 7.819, 6.073], [0.044, 4.913, 8.451], [10.332, 0.376, 9.823], [6.387, 5.333, 11.78], [8.295, 10.191, 11.375], [7.208, 4.738, 14.252], [1.894, 9.328, 11.882], [4.617, 9.996, 6.241], [5.6, 1.878, 5.727], [1.66, 4.864, 8.507], [2.139, 3.711, 7.475], [2.749, 5.228, 12.356], [7.205, 7.8, 11.467], [7.209, 4.288, 12.69], [2.619, 9.876, 8.927], [7.954, 4.515, 5.985], [6.08, 6.704, 11.002], [3.749, 8.804, 8.422], [10.024, 2.492, 7.406], [2.183, 3.877, 5.854], [1.943, 2.117, 17.473], [4.959, 3.397, 7.8], [0.35, 9.806, 12.107], [9.664, 3.274, 11.388], [3.728, 3.622, 5.424], [8.817, 10.15, 6.121], [9.662, 0.844, 5.389], [1.021, 2.878, 5.259], [1.15, 9.013, 8.419], [8.753, 4.252, 12.272], [6.275, 6.572, 9.382], [2.187, 6.271, 7.912], [0.592, 3.974, 11.539], [6.909, 4.822, 15.831], [5.723, 0.973, 8.199], [9.409, 8.444, 9.846], [3.167, 0.947, 8.543], [6.803, 7.678, 8.272], [1.872, 5.429, 5.445], [10.202, 9.527, 8.903], [5.679, 7.827, 7.103], [2.74, 9.706, 13.165], [5.149, 3.364, 6.172], [10.038, 2.383, 5.778], [9.385, 9.998, 7.622], [8.171, 4.303, 7.6], [5.798, 0.552, 6.617], [4.849, 2.348, 10.238], [9.48, 3.697, 8.348], [8.848, 3.365, 5.238], [9.749, 1.779, 12.0], [4.233, 8.568, 6.908], [7.953, 8.872, 10.503], [9.162, 3.197, 9.848], [7.244, 10.468, 6.238], [8.555, 5.945, 5.468], [9.135, 7.288, 6.187], [2.875, 2.686, 11.779], [4.552, 1.97, 8.703], [8.223, 7.359, 7.546], [0.26, 7.228, 6.365], [1.817, 6.752, 6.401], [8.934, 8.699, 5.386], [9.813, 0.303, 11.364], [0.751, 0.873, 24.3], [2.279, 2.881, 19.293], [3.346, 2.624, 23.215], [2.43, 9.391, 19.231], [8.594, 6.123, 23.192], [4.057, -0.176, 18.352], [2.229, 4.372, 22.919], [6.066, 2.32, 20.702], [7.474, 4.374, 22.907], [0.218, 0.837, 20.748], [4.717, 2.628, 24.688], [7.159, 9.618, 24.725], [6.011, 0.872, 24.311], [6.151, -0.392, 20.131], [3.347, 6.125, 23.212], [4.962, 4.159, 20.64], [8.592, 9.623, 23.191], [1.903, 2.621, 24.736], [8.795, 4.214, 18.902], [8.823, 9.452, 16.934], [2.826, 6.128, 17.094], [6.011, 4.373, 24.308], [9.961, 2.623, 24.667], [0.755, 4.371, 24.302], [7.253, 1.245, 18.373], [9.164, 7.622, 18.757], [1.004, 4.461, 18.98], [4.756, 0.88, 22.729], [4.756, 7.874, 22.728], [7.16, 6.124, 24.722], [1.902, 6.124, 24.728], [3.633, 9.558, 21.012], [7.475, 7.873, 22.904], [10.003, 0.877, 22.71], [3.681, 6.025, 21.071], [8.784, 2.61, 21.154], [10.004, 7.877, 22.712], [0.863, 6.117, 20.834], [5.588, 0.897, 16.255], [6.013, 7.871, 24.306], [8.56, 2.574, 17.7], [7.159, 2.624, 24.724], [0.755, 7.874, 24.299], [3.627, 4.473, 19.133], [3.344, 9.626, 23.211], [4.715, 9.626, 24.683], [7.816, 5.827, 16.768], [1.9, 9.624, 24.732], [4.646, 6.884, 17.189], [3.526, 2.665, 21.11], [4.507, 0.875, 20.388], [8.778, 6.152, 20.914], [9.962, 6.124, 24.666], [4.715, 6.125, 24.688], [2.138, 0.857, 19.837], [10.222, 7.722, 20.602], [6.276, 5.473, 19.939], [2.344, 6.036, 19.298], [3.666, 7.683, 18.988], [10.102, 4.328, 20.554], [8.592, 2.624, 23.192], [7.677, 1.021, 20.334], [2.228, 0.876, 22.917], [10.004, 4.372, 22.714], [4.09, 3.146, 16.31], [2.23, 7.877, 22.918], [4.754, 4.378, 22.729], [0.894, 9.39, 20.7], [9.959, 9.629, 24.665], [7.475, 0.873, 22.913], [8.816, 9.873, 21.054], [7.813, 6.057, 18.745], [9.97, 2.156, 16.408], [9.59, 1.253, 19.19], [4.112, 1.539, 16.959], [7.198, 3.39, 16.538], [5.392, 5.44, 15.985], [4.32, 2.172, 18.754], [6.616, 2.832, 12.303], [-0.209, 8.572, 17.392], [6.318, 7.502, 18.347], [0.636, 0.153, 14.932], [6.458, 9.708, 17.489], [5.337, 7.82, 20.554], [1.548, 2.917, 14.692], [0.881, 2.779, 20.856], [3.341, 6.974, 13.977], [1.108, 1.609, 15.776], [4.524, 3.456, 13.605], [0.332, 7.711, 15.994], [2.532, 8.896, 15.117], [2.926, 0.648, 15.825], [4.771, 2.358, 12.167], [3.201, 4.74, 14.848], [4.652, 8.521, 16.241], [1.981, 7.684, 11.756], [1.086, 9.854, 17.578], [1.061, 7.723, 18.833]]}, "notes_on_the_results": {"known_limit": "Where our DFT code holds a lanthanide's 4f shell in the core, it uses pslibrary's PAW files with an added f projector. That projector was set by agreement with VASP, so a repeat in VASP isn't wholly independent. "}, "run_times": ["melt and quench of 2 cells with the learned potential PET-MAD, 64 runs (170 atoms): 2,180 to 5,684 s each on 4 vCPUs (AMD EPYC, Intel Xeon).", "r²SCAN relaxation in our DFT code, 128 runs (170 atoms): 143 to 1,262 s each on 16 vCPUs (AMD EPYC, Intel Xeon).", "HSE06 single point in our DFT code, 4 runs (170 atoms): 430 to 771 s each on 16 vCPUs (AMD EPYC, Intel Xeon)."]}